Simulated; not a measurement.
{"formula": "MoS2", "space_group": "P6_3/mmc", "property": "surface energy and band edges", "of": {"face": "(0 0 0 1)", "termination": "S, with Mo at 1.55 Å beneath it as cut"}, "method": {"name": "r²SCAN+rVV10 on a slab, with HSE06 for the band edges that are marked so", "program": "dft", "known_error": "In our tests on ten faces, ionisation energies were on average 0.4 eV off in HSE06 and 0.8 in r²SCAN, and up to 1.1 and 1.7 too low (MgO), and seven faces' affinities 0.3 and 0.4 eV off on average, and up to 0.9 and 1.2; the surface energy is untested."}, "notes": ["Layers, chains or molecules can stay where the learned potential left them, with forces under the limit, so the outer atoms' moves are unsure.", "The cut breaks no bond between nearest neighbours.", "The slab is bare and stoichiometric. A learned potential (PET-OMat) chose its cut and starting positions, from which r²SCAN+rVV10 relaxed it, with its middle held. A reconstruction may have been missed."], "caution": "The crystal's structure or ground state is in some doubt; see the notes after the results.", "values": {"surface_energy_J_per_m2": 0.18, "cleavage_energy_meV_per_A2": 22.7, "ionisation_energy_eV": 5.48, "electron_affinity_eV": 4.45, "ionisation_energy_hse06_eV": 5.7, "electron_affinity_hse06_eV": 4.26, "gap_at_face_eV": 1.04, "tensile_surface_stress_averaged_over_directions_N_per_m": 0.1, "outer_atoms_move_out_from_slab_middle_A": {"S": 0.0}}, "measured": ["Measured on MoS2 (P63/mmc): electron affinity 4 eV.", "Measured on MoS2 (2H monolayer, P63/mmc): ionisation energy 6.02 eV (monolayer, UPS)."], "structure": {"cell": {"a": 3.176, "c": 12.514}, "sites": [["Mo", "2b", 0, 0, 0.25], ["S", "4f", "1/3", "2/3", 0.1258]], "relaxed_in": "r²SCAN+rVV10", "starting_structure": "a calculated one from the Materials Project", "slab": {"atoms": 12, "thickness_A": 25.0, "surface_cell": {"a": 3.18, "b": 3.18, "gamma": 120.0}}}, "ground_state": {"method": "r²SCAN+rVV10", "program": "dft", "energy_above_hull_meV_per_atom": 5, "magnetic_order": "none"}, "notes_on_the_results": {"notes": ["The remaining notes are on the crystal's structure and ground state.", "The crystal lies 5 meV per atom above another structure of this formula, a measured one (COD 1531960) in space group P6_3/mmc too but with its atoms arranged differently.", "At its size, the gap in r²SCAN+rVV10 is typically 20 to 40% too narrow, by our tests, and can be under half the real one."]}, "run_times": {"this_property": ["The learned potential PET-OMat, first guess at the structure, which DFT may not use (6 atoms): 11 s on 4 vCPUs (AMD EPYC).", "The learned potential PET-OMat, screening and relaxations of candidate slabs (at most 128 atoms, 14 faces): 3.4 min on 16 vCPUs (Intel Xeon).", "r²SCAN+rVV10 relaxation in a fixed cell, 2 runs (36 k-points, cell with vacuum, 2 steps): 5 s (6 atoms) and 11 s (12 atoms) on 4 vCPUs.", "r²SCAN+rVV10 single point, 4 runs: from 5 s (6 atoms, 98 k-points) to 10 s (6 atoms, 49 k-points, cell with vacuum) on 4 vCPUs, summing to 28 s.", "r²SCAN+rVV10 single point with band energies, 3 runs: from 5 s (6 atoms, 98 k-points, bands at 1 k-point) to 10 s (12 atoms, 49 k-points, bands at 19 k-points, cell with vacuum) on 4 vCPUs (AMD EPYC), summing to 21 s.", "HSE06 single point with band energies (6 atoms, 243 k-points, bands at 2 k-points): 12 s on 16 vCPUs (AMD EPYC).", "HSE06 single point (6 atoms, 16 k-points, cell with vacuum): 6 s on 16 vCPUs (AMD EPYC).", "Together these used 64 vCPU-minutes."]}}